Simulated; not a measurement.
{"formula": "MnPtHfO6", "space_group": "P4_2nm", "property": "orbital make-up of the electronic states", "method": {"name": "r²SCAN+U (U = 1.7 eV on Mn), with Löwdin's projections of the states", "program": "our DFT code", "known_error": "In our tests on eleven compounds of Cr to Ni, VASP's U, which acts on other orbitals than our DFT code's, gave the d states 1 to 9 points more of the valence edge, in one made the lowest empty state another band's, and moved the d states' centre up by up to 0.4 eV and the anion's p down by up to 0.6 in the five where those were compared, while another choice of orbitals often changes a share by 10 to 60% of itself."}, "notes": ["Our DFT code projects the states on free atoms' orbitals, made orthogonal by Löwdin's method, and our own script averages over energy, so counts and shares are approximate.", "A shell's centre is the mean energy of the middle 80% of its filled states, over all its element's atoms, and its marks are the means around their 10% and 90% points. Its count includes its share of the bonds, so a formally empty shell has one too.", "What a shell has below the lowest energy that is counted, as in the 2s bands of N, O and F, is left out, so its count can be short.", "Energies are from the valence-band top, and states are counted down to −12 eV. A shell may have gaps between its marks, so its centre is a mean and needn't be a level. Weight in a distant band can pull a mark far out, and the centre too.", "The U lowers the filled states of the shell that it acts on and raises the empty ones, so these figures depend on its size.", "The shares of the highest filled and the lowest empty state are means over any states that are degenerate with them. Those within 0.3 eV can differ, since a flatter band nearby can outweigh that state.", "The rest of the states lies in shells that aren't named, such as most elements' outer s, or in no orbital, as between the atoms. Most metals' empty p shells aren't projected on, so their neighbours' counts and shares take in part of that weight.", "These states are calculated without spin–orbit coupling, which would split Hf 5d and Pt 5d.", "The remaining notes are on the crystal's structure and ground state.", "In our tests on oxides, the gap in r²SCAN with a U missed measured ones by 0.5 eV on average, and was about as often too wide as too narrow.", "r²SCAN+U can choose the wrong magnetic order, or give one to a crystal that really has none."], "values": {"filled_shells": {"Mn 3d": {"electrons_per_atom": 4.8, "centre_eV": -4.66, "lower_mark_eV": -6.7, "upper_mark_eV": -2.0}, "Pt 5d": {"electrons_per_atom": 7.6, "centre_eV": -3.95, "lower_mark_eV": -6.8, "upper_mark_eV": -0.6}, "Hf 5d": {"electrons_per_atom": 1.7, "centre_eV": -4.34, "lower_mark_eV": -6.8, "upper_mark_eV": -1.6}, "O 2p": {"electrons_per_atom": 4.9, "centre_eV": -3.62, "lower_mark_eV": -6.5, "upper_mark_eV": -1.1}}, "shares_within_0.3_eV_of_the_valence_band_top_percent": {"O 2p": 62, "Pt 5d": 33, "Mn 3d": 2, "Hf 5d": 2, "the rest": 1}, "shares_within_0.3_eV_of_the_conduction_band_bottom_percent": {"Mn 3d": 40, "O 2p": 28, "Pt 5d": 19, "Hf 5d": 2, "the rest": 12}, "shares_of_the_highest_filled_state_percent": {"O 2p": 66, "Pt 5d": 31, "Mn 3d": 1, "Hf 5d": 1, "the rest": 1}, "shares_of_the_lowest_empty_state_percent": {"Mn 3d": 40, "Pt 5d": 23, "O 2p": 21, "Hf 5d": 3, "the rest": 13}}, "structure": {"cell": {"a": 4.623, "c": 9.202}, "sites": [["Mn", "2a", 0, 0, 0], ["Pt", "2a", 0, 0, 0.3369], ["Hf", "2a", 0, 0, 0.6658], ["O", "4c", 0.1834, 0.1834, 0.1615], ["O", "4c", 0.1935, 0.1935, 0.8425], ["O", "4c", 0.208, 0.208, 0.5011]], "relaxed_in": "r²SCAN+U (U = 1.7 eV on Mn)", "starting_structure": "a calculated one from the Alexandria database"}, "ground_state": {"method": "r²SCAN+U", "program": "our DFT code", "energy_above_hull_meV_per_atom": 67, "magnetic_order": "antiferromagnetic"}, "run_times": {"this_property": ["Our DFT code, r²SCAN+U single point with density of states (36 atoms, 112 k-points, 432-point k-mesh for the density of states, spin-polarised): 6.1 min on 16 vCPUs (AMD EPYC)."]}}